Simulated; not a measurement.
{"formula": "PbSc2(SeO3)4", "space_group": "P1", "property": "electric field gradients and quadrupole couplings", "method": {"name": "r²SCAN", "program": "dft", "known_error": "In our tests on 74 crystals, 83 quadrupole couplings of various elements lay typically 10% from the measured ones, and within 25% four times in five, though small ones can be far off."}, "notes": ["The gradients are for atoms at rest. Vzz is the tensor's principal value of largest size. A coupling is the size of eQVzz/h, for the isotope's tabulated quadrupole moment Q (Stone, IAEA, INDC(NDS)-0833, 2021). A site's number counts its element's sites in the structure's order.", "Spin–orbit coupling is left out, which can move the gradients at and beside Pb. In our tests it moved some heavy elements' by next to nothing, and Bi's in Bi₂Se₃ by over half.", "We haven't compared a gradient at Pb with measurement, so the known error doesn't cover it.", "The remaining notes are on the crystal's structure and ground state.", "The gap in r²SCAN is typically 20 to 30% too narrow, by our tests.", "With spin–orbit coupling a gap in r²SCAN is usually too narrow, so it needn't be nearer the real one than the gap without."], "values": {"sites": {"Pb": {"Vzz_1e21_V_per_m2": 10.2, "asymmetry": 0.5}, "Sc1": {"Vzz_1e21_V_per_m2": -1.41, "asymmetry": 0.78, "Vzz_axis": "at 13° to its shortest bond (to O)", "isotope": "45Sc", "quadrupole_coupling_size_MHz": 7.48, "highest_NQR_line_MHz": 1.5}, "Sc2": {"Vzz_1e21_V_per_m2": -2.46, "asymmetry": 0.66, "Vzz_axis": "at 17° to its shortest bond (to O)", "isotope": "45Sc", "quadrupole_coupling_size_MHz": 13.1, "highest_NQR_line_MHz": 2.68}, "Se1": {"Vzz_1e21_V_per_m2": -35.4, "asymmetry": 0.09}, "Se2": {"Vzz_1e21_V_per_m2": -35.9, "asymmetry": 0.17}, "Se3": {"Vzz_1e21_V_per_m2": -34.8, "asymmetry": 0.12}, "Se4": {"Vzz_1e21_V_per_m2": -35.0, "asymmetry": 0.09}, "O1": {"Vzz_1e21_V_per_m2": 13.8, "asymmetry": 0.05, "isotope": "17O", "quadrupole_coupling_size_MHz": 8.56, "highest_NQR_line_MHz": 2.57}, "O2": {"Vzz_1e21_V_per_m2": 13.7, "asymmetry": 0.06, "isotope": "17O", "quadrupole_coupling_size_MHz": 8.48, "highest_NQR_line_MHz": 2.54}, "O3": {"Vzz_1e21_V_per_m2": 13.1, "asymmetry": 0.25, "isotope": "17O", "quadrupole_coupling_size_MHz": 8.13, "highest_NQR_line_MHz": 2.41}, "O4": {"Vzz_1e21_V_per_m2": 13.7, "asymmetry": 0.28, "isotope": "17O", "quadrupole_coupling_size_MHz": 8.47, "highest_NQR_line_MHz": 2.5}, "O5": {"Vzz_1e21_V_per_m2": 13.6, "asymmetry": 0.1, "isotope": "17O", "quadrupole_coupling_size_MHz": 8.43, "highest_NQR_line_MHz": 2.52}, "O6": {"Vzz_1e21_V_per_m2": 13.5, "asymmetry": 0.16, "isotope": "17O", "quadrupole_coupling_size_MHz": 8.37, "highest_NQR_line_MHz": 2.5}, "O7": {"Vzz_1e21_V_per_m2": 13.2, "asymmetry": 0.1, "isotope": "17O", "quadrupole_coupling_size_MHz": 8.2, "highest_NQR_line_MHz": 2.45}, "O8": {"Vzz_1e21_V_per_m2": 13.3, "asymmetry": 0.23, "isotope": "17O", "quadrupole_coupling_size_MHz": 8.21, "highest_NQR_line_MHz": 2.44}, "O9": {"Vzz_1e21_V_per_m2": 13.6, "asymmetry": 0.06, "isotope": "17O", "quadrupole_coupling_size_MHz": 8.42, "highest_NQR_line_MHz": 2.52}, "O10": {"Vzz_1e21_V_per_m2": 13.4, "asymmetry": 0.2, "isotope": "17O", "quadrupole_coupling_size_MHz": 8.32, "highest_NQR_line_MHz": 2.48}, "O11": {"Vzz_1e21_V_per_m2": 13.2, "asymmetry": 0.3, "isotope": "17O", "quadrupole_coupling_size_MHz": 8.19, "highest_NQR_line_MHz": 2.41}, "O12": {"Vzz_1e21_V_per_m2": 13.2, "asymmetry": 0.3, "isotope": "17O", "quadrupole_coupling_size_MHz": 8.14, "highest_NQR_line_MHz": 2.4}}}, "structure": {"cell": {"a": 5.386, "b": 6.926, "c": 7.919, "alpha": 94.19, "beta": 92.28, "gamma": 96.09}, "sites": [["Pb", "1a", -0.0047, 0.003, 0.0002], ["Sc", "1a", 0.1026, 0.004, 0.4786], ["Sc", "1a", 0.5894, 0.4994, 0.9711], ["Se", "1a", 0.0806, 0.4553, 0.7147], ["Se", "1a", 0.1074, 0.5511, 0.2338], ["Se", "1a", 0.5854, 0.8029, 0.6555], ["Se", "1a", 0.6092, 0.1975, 0.2921], ["O", "1a", 0.0932, 0.712, 0.4012], ["O", "1a", 0.0989, 0.2962, 0.5448], ["O", "1a", 0.2418, 0.355, 0.8723], ["O", "1a", 0.3164, 0.078, 0.2643], ["O", "1a", 0.4099, 0.5921, 0.1848], ["O", "1a", 0.4156, 0.9899, 0.6323], ["O", "1a", 0.5499, 0.7668, 0.8658], ["O", "1a", 0.6684, 0.2435, 0.0861], ["O", "1a", 0.7799, 0.4024, 0.7655], ["O", "1a", 0.7934, 0.0131, 0.3022], ["O", "1a", 0.8808, 0.9232, 0.6792], ["O", "1a", 0.9447, 0.6546, 0.0753]], "relaxed_in": "r²SCAN", "starting_structure": "a guess, made by putting other elements into another crystal's structure, and relaxing or resizing it with learned potentials"}, "ground_state": {"method": "r²SCAN", "program": "dft", "energy_above_hull_meV_per_atom": 0, "magnetic_order": "none"}, "run_times": {"this_property": ["r²SCAN single point with electric field gradients (19 atoms, 140 k-points): 15 s on 16 vCPUs (AMD EPYC)."]}}